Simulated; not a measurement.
{"material": "amorphous SiO₂/largely crystalline HfO₂ with an oxide layer of 75% Y and 25% Tl", "family": "dipole layers between amorphous silica and largely crystalline hafnia", "design": {"dopant": "Tl", "codopant": "Y", "share": 75}, "added_cations_1e14_per_cm2": {"Tl": 1.81, "Y": 5.44}, "method": "Learned potentials made this structure. NEP89 quenched the two films, and PET-MAD relaxed them, and then, with every mass set to 25 u, melted the middle of the stack at 5000 K, held it at 3200 K for 4.5 ps, cooled it to 1400 K in 9 ps and then to 100 K, and relaxed it. r²SCAN at 500 eV (PAW, Γ point, dipole correction) then relaxed it for up to 12 steps, towards 0.12 eV/Å. Atoms tagged 0 stayed where the potentials put them, and those tagged 2 moved as one body. The undoped stacks' and crystalline oxides' values were calculated beforehand in the DFT code, with the same PAW files. A threshold shift is the vacuum step of a blank, which is the same stack with a layer of HfO₂, less this stack's.", "check_against_measurements": "This method missed its check: for six elements, differences between mean shifts were 0.32 V off, where 0.25 was allowed and predicting no change gives 0.44. That supports a large change's direction, and not its size. The other quantities are unchecked. No measured shift was compared for Tl. Measured with Y alone, in other stacks: −0.14 V for 0.1 nm of its oxide, and −0.22 V for 0.7 nm (Zheng et al., IEEE Transactions on Electron Devices, 2022).", "limits": "There is no silicon channel, gate metal or fixed charge, and the layer was put at the interface by hand. The potentials have no explicit long-range electrostatics. PET-MAD's energies favour large dipoles more than r²SCAN's do, so it probably exaggerates differences between layers. The slab's free faces can set its gap. The melt's height is fixed by an assumed volume for each oxide, which the added thickness mostly repeats.", "note": "This is one small glass. Its step scatters from glass to glass by 0.6 to 1.2 V, depending on the layer, so only the mean of many is a prediction. A state's shares are as the DFT code divides it among the atoms, and another division would give other shares.", "zero_of_the_shifts": "The blank only adds HfO₂ to HfO₂, which should shift nothing, yet its vacuum step lies 0.26 ± 0.05 V from that of the stack with no layer, for an unknown cause. So the zero of these shifts is unsure by about that much, and those from the blank were mostly more negative than the measured ones.", "threshold_shift_of_all_cells_V": {"mean": -0.614, "standard_error": 0.071, "cells": 126, "mean_from_the_stack_with_no_layer": -0.345}, "r2SCAN": {"vacuum_step_hafnia_less_silica_eV": -1.161, "slab_gap_eV": 3.53, "highest_filled_state_shares": {"Si": 0.01, "O": 0.55, "Hf": 0.03, "Y": 0.01, "Tl": 0.4}, "lowest_empty_state_shares": {"Si": 0.0, "O": 0.41, "Hf": 0.58, "Y": 0.0, "Tl": 0.0}, "threshold_shift_V": -0.367, "largest_force_left_eV_per_angstrom": 0.081, "dopants": {"Tl": {"effective_coordination_number": 4.51, "oxygen_bond_angstrom": 2.695, "share_of_its_oxygens_on_Si": 0.56, "share_of_its_oxygens_on_Hf": 0.56}, "Y": {"effective_coordination_number": 5.1, "oxygen_bond_angstrom": 2.262, "share_of_its_oxygens_on_Si": 0.44, "share_of_its_oxygens_on_Hf": 0.67}}, "Si_O_Si_bridges": 40, "oxygens_on_one_Si": 16, "O_O_bonds": 0}, "structure_from_the_learned_potentials": {"cell_angstrom": [10.5, 10.5, 29.0], "elements": "Si O O O O O O O O O Si O Si O O Si Si Si O O O O Si O O O O O Si O O Si O O O Si Si O O O O O O O O Si O Si O O Si Si Si O Si Si Si Si O O Si O O Si O O O Si O O Si O O O Hf Hf Hf O O Hf Hf O O O O Hf O O O Hf O O Hf O O O Hf O O Hf Hf Hf O Hf O O O O Hf O Hf O O O Hf Hf O O O O Hf O Hf O Hf O O O O Hf O O O O O O O Hf O O O O Hf Hf O O Y Y O O O Y O Y O O O Y O Y Tl Tl", "tags": "101111111000101100001001001001001111110001001000101111111000110011000111211211111111222211121212121221211221222221112122212122121222112111211222111111111111111111", "positions_angstrom": [[7.06, 0.298, 14.0], [1.604, 3.578, 8.573], [8.767, 2.261, 12.096], [0.353, 3.043, 10.844], [6.157, 1.603, 14.466], [8.034, 9.775, 9.897], [6.957, 10.472, 12.408], [4.077, 6.513, 10.803], [5.508, 9.516, 10.502], [5.848, 6.997, 8.936], [1.526, 3.075, 7.04], [8.261, 9.441, 5.309], [6.988, 4.739, 16.179], [1.726, 1.472, 6.975], [9.89, 6.955, 11.698], [0.852, 6.791, 11.04], [8.939, 3.014, 5.955], [4.393, 4.19, 6.982], [9.164, 0.213, 7.432], [5.529, 4.785, 5.924], [4.397, 1.422, 10.299], [5.599, 0.946, 6.138], [9.341, 0.075, 5.814], [0.302, 0.551, 11.63], [7.541, 5.536, 7.493], [2.897, 3.779, 6.377], [3.742, 3.184, 19.67], [0.413, 10.182, 5.553], [8.28, 0.438, 8.753], [1.082, 5.438, 10.212], [4.138, 5.215, 8.215], [7.196, 8.347, 5.941], [5.121, 3.254, 12.219], [7.421, 8.023, 11.723], [9.175, 1.509, 9.588], [9.875, 1.731, 11.06], [2.154, 8.722, 9.079], [8.568, 0.54, 14.459], [1.435, 9.415, 7.793], [3.192, 10.084, 5.904], [8.231, 4.339, 5.252], [7.425, 6.29, 16.331], [5.116, 2.912, 7.678], [6.744, 0.899, 8.467], [8.421, 6.753, 9.63], [7.1, 5.345, 5.934], [7.702, 2.66, 6.979], [7.386, 6.855, 8.437], [2.902, 9.8, 10.089], [7.171, 6.848, 5.253], [1.504, 3.884, 10.128], [4.314, 6.538, 9.174], [3.9, 2.439, 11.505], [8.22, 3.708, 16.595], [4.4, 10.401, 9.74], [8.333, 6.749, 11.249], [7.005, 9.474, 11.125], [1.708, 10.411, 6.536], [7.702, 8.119, 7.471], [9.097, 1.572, 5.163], [9.741, 3.807, 17.212], [4.233, 6.077, 13.546], [4.488, 10.1, 8.133], [6.295, 1.896, 7.276], [1.05, 8.047, 10.037], [3.15, 1.663, 12.7], [5.653, 8.899, 5.959], [4.717, 10.113, 6.524], [10.487, 3.394, 6.466], [2.921, 3.582, 10.847], [3.549, 6.928, 12.329], [3.235, 7.612, 8.587], [4.649, 5.902, 23.836], [2.078, 3.843, 17.79], [7.894, 8.022, 17.414], [6.088, 9.405, 22.31], [1.807, 4.004, 19.697], [7.1, 4.519, 18.791], [2.248, 0.952, 18.06], [0.092, 0.767, 18.792], [5.263, 0.663, 16.192], [0.464, 9.995, 17.194], [6.425, 2.38, 20.213], [0.958, 5.833, 20.215], [2.208, 5.904, 23.785], [0.838, 2.404, 22.304], [9.9, 9.404, 23.836], [4.973, 0.655, 22.018], [5.909, 9.456, 20.214], [2.005, 2.33, 16.335], [1.171, 1.189, 14.895], [10.222, 7.654, 22.022], [10.148, 10.196, 15.306], [4.974, 7.653, 22.023], [8.243, 9.929, 18.295], [10.224, 4.155, 22.02], [2.36, 9.125, 17.277], [2.208, 2.404, 23.778], [0.484, 9.577, 20.011], [8.754, 4.152, 23.413], [6.091, 2.404, 22.315], [8.216, 3.564, 19.938], [9.9, 5.903, 23.836], [0.187, 7.594, 19.554], [3.389, 9.128, 18.998], [4.974, 4.152, 22.022], [2.249, 0.651, 21.823], [3.771, 6.048, 18.536], [0.839, 5.905, 22.31], [2.208, 9.407, 23.783], [3.501, 4.151, 23.411], [7.459, 2.406, 23.792], [7.502, 4.149, 21.829], [5.882, 8.078, 17.766], [5.088, 4.542, 18.886], [4.874, 7.728, 19.381], [7.501, 0.659, 21.829], [0.986, 2.249, 20.132], [7.5, 7.653, 21.828], [4.649, 9.403, 23.834], [3.502, 0.652, 23.408], [0.044, 4.896, 16.352], [6.088, 5.902, 22.312], [8.86, 1.665, 19.484], [3.503, 7.652, 23.412], [7.458, 9.407, 23.783], [2.978, 7.579, 16.04], [2.251, 4.155, 21.824], [5.671, 6.026, 20.211], [8.753, 7.653, 23.412], [9.902, 2.402, 23.833], [10.222, 0.653, 22.018], [0.697, 9.12, 14.135], [1.24, 7.496, 17.929], [4.649, 2.401, 23.837], [5.561, 0.822, 18.18], [3.986, 2.118, 15.991], [7.103, 0.472, 19.51], [7.459, 5.905, 23.785], [9.837, 4.145, 18.823], [8.985, 8.612, 15.893], [2.251, 7.653, 21.828], [0.838, 9.404, 22.308], [8.754, 0.653, 23.413], [8.954, 7.227, 18.859], [5.476, 4.412, 16.814], [4.491, 3.704, 14.449], [3.676, 0.89, 19.707], [3.792, 9.909, 15.966], [6.282, 9.676, 14.954], [10.421, 2.264, 17.153], [7.238, 3.564, 12.658], [7.769, 5.411, 11.854], [1.921, 10.327, 12.803], [2.458, 4.028, 15.2], [6.658, 4.412, 14.597], [3.727, 8.493, 12.857], [4.662, 8.038, 14.832], [1.913, 6.755, 12.264], [2.079, 5.738, 16.717], [9.65, 6.731, 14.512], [0.44, 3.566, 13.601]]}, "structure_after_r2SCAN": {"cell_angstrom": [10.5, 10.5, 29.0], "elements": "Si O O O O O O O O O Si O Si O O Si Si Si O O O O Si O O O O O Si O O Si O O O Si Si O O O O O O O O Si O Si O O Si Si Si O Si Si Si Si O O Si O O Si O O O Si O O Si O O O Hf Hf Hf O O Hf Hf O O O O Hf O O O Hf O O Hf O O O Hf O O Hf Hf Hf O Hf O O O O Hf O Hf O O O Hf Hf O O O O Hf O Hf O Hf O O O O Hf O O O O O O O Hf O O O O Hf Hf O O Y Y O O O Y O Y O O O Y O Y Tl Tl", "tags": "101111111000101100001001001001001111110001001000101111111000110011000111211211111111222211121212121221211221222221112122212122121222112111211222111111111111111111", "positions_angstrom": [[7.02, 0.237, 13.888], [1.604, 3.578, 8.573], [8.792, 2.151, 12.048], [0.392, 2.932, 10.834], [6.085, 1.511, 14.339], [8.036, 9.743, 9.856], [6.932, 10.454, 12.296], [4.066, 6.443, 10.766], [5.487, 9.448, 10.453], [5.848, 6.997, 8.936], [1.526, 3.075, 7.04], [8.261, 9.441, 5.309], [6.909, 4.585, 15.939], [1.726, 1.472, 6.975], [9.887, 6.982, 11.68], [0.843, 6.755, 11.032], [8.939, 3.014, 5.955], [4.393, 4.19, 6.982], [9.164, 0.213, 7.432], [5.529, 4.785, 5.924], [4.39, 1.392, 10.204], [5.599, 0.946, 6.138], [9.341, 0.075, 5.814], [0.316, 0.417, 11.536], [7.541, 5.536, 7.493], [2.897, 3.779, 6.377], [3.587, 3.005, 19.355], [0.413, 10.182, 5.553], [8.28, 0.438, 8.753], [0.993, 5.373, 10.237], [4.138, 5.215, 8.215], [7.196, 8.347, 5.941], [5.134, 3.199, 12.065], [7.396, 7.972, 11.67], [9.187, 1.502, 9.556], [9.909, 1.627, 11.021], [2.148, 8.698, 9.066], [8.519, 0.489, 14.344], [1.435, 9.415, 7.793], [3.192, 10.084, 5.904], [8.231, 4.339, 5.252], [7.318, 6.142, 16.091], [5.116, 2.912, 7.678], [6.744, 0.899, 8.467], [8.462, 6.758, 9.588], [7.1, 5.345, 5.934], [7.702, 2.66, 6.979], [7.386, 6.855, 8.437], [2.889, 9.764, 10.093], [7.171, 6.848, 5.253], [1.487, 3.846, 10.128], [4.316, 6.533, 9.156], [3.892, 2.388, 11.411], [8.128, 3.54, 16.349], [4.385, 10.355, 9.725], [8.353, 6.733, 11.199], [6.988, 9.418, 11.057], [1.708, 10.411, 6.536], [7.702, 8.119, 7.471], [9.097, 1.572, 5.163], [9.649, 3.639, 16.946], [4.216, 5.95, 13.483], [4.488, 10.1, 8.133], [6.295, 1.896, 7.276], [1.058, 7.982, 10.002], [3.197, 1.592, 12.62], [5.653, 8.899, 5.959], [4.717, 10.113, 6.524], [10.487, 3.394, 6.466], [2.917, 3.556, 10.814], [3.552, 6.847, 12.293], [3.252, 7.617, 8.564], [4.496, 5.705, 23.507], [1.964, 3.698, 17.495], [7.77, 7.916, 17.104], [5.935, 9.208, 21.98], [1.623, 3.818, 19.382], [6.971, 4.338, 18.481], [2.112, 0.757, 17.75], [-0.062, 0.591, 18.49], [5.145, 0.52, 15.974], [0.315, 9.818, 16.92], [6.282, 2.211, 19.9], [0.82, 5.656, 19.892], [2.054, 5.707, 23.456], [0.684, 2.207, 21.975], [9.747, 9.206, 23.507], [4.82, 0.458, 21.689], [5.816, 9.223, 19.885], [1.924, 2.183, 16.056], [1.125, 0.991, 14.653], [10.069, 7.457, 21.692], [10.087, 10.009, 15.034], [4.821, 7.456, 21.694], [8.093, 9.8, 17.968], [10.07, 3.958, 21.691], [2.238, 8.986, 16.983], [2.054, 2.207, 23.448], [0.338, 9.393, 19.701], [8.6, 3.955, 23.084], [5.938, 2.206, 21.985], [8.081, 3.389, 19.631], [9.747, 5.706, 23.507], [0.064, 7.416, 19.224], [3.265, 8.944, 18.704], [4.82, 3.955, 21.693], [2.096, 0.454, 21.493], [3.666, 5.866, 18.198], [0.686, 5.708, 21.981], [2.054, 9.21, 23.454], [3.348, 3.954, 23.081], [7.305, 2.209, 23.463], [7.348, 3.952, 21.5], [5.714, 7.929, 17.356], [4.951, 4.351, 18.585], [4.748, 7.548, 19.01], [7.348, 0.462, 21.5], [0.851, 2.039, 19.814], [7.347, 7.456, 21.499], [4.495, 9.206, 23.504], [3.348, 0.455, 23.079], [-0.06, 4.759, 16.122], [5.934, 5.705, 21.983], [8.712, 1.494, 19.174], [3.349, 7.455, 23.082], [7.305, 9.21, 23.454], [2.949, 7.436, 15.849], [2.098, 3.958, 21.494], [5.531, 5.85, 19.88], [8.6, 7.456, 23.083], [9.748, 2.205, 23.504], [10.069, 0.456, 21.689], [0.692, 8.936, 13.925], [1.101, 7.347, 17.6], [4.496, 2.204, 23.507], [5.398, 0.652, 17.949], [3.896, 1.993, 15.794], [6.961, 0.297, 19.228], [7.305, 5.708, 23.456], [9.738, 3.956, 18.563], [8.869, 8.445, 15.583], [2.098, 7.456, 21.498], [0.685, 9.207, 21.979], [8.601, 0.456, 23.083], [8.817, 7.103, 18.543], [5.373, 4.26, 16.51], [4.447, 3.575, 14.257], [3.501, 0.731, 19.413], [3.689, 9.774, 15.699], [6.264, 9.577, 14.814], [10.327, 2.108, 16.869], [7.235, 3.486, 12.448], [7.82, 5.356, 11.743], [1.965, 10.225, 12.727], [2.371, 3.875, 14.928], [6.633, 4.289, 14.355], [3.782, 8.388, 12.812], [4.722, 7.849, 14.796], [1.916, 6.691, 12.235], [1.996, 5.593, 16.403], [9.452, 6.484, 14.352], [0.245, 3.506, 13.482]]}, "run_times": ["melt and quench of 2 cells with the learned potential PET-MAD, 64 runs (162 atoms): 1,993 to 5,493 s each on 4 vCPUs (AMD EPYC, Intel Xeon).", "r²SCAN relaxation, 126 runs (162 atoms): 98 to 1,571 s each on 16 vCPUs (AMD EPYC, Intel Xeon).", "HSE06 single point, 3 runs (162 atoms): 834 to 1,563 s each on 16 vCPUs (Intel Xeon)."]}